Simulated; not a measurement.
{"formula": "PbWO4", "space_group": "I4_1/a", "property": "the band gap in LAK, TASK, mTASK or HLE17, semilocal stand-ins for a hybrid", "method": {"name": "a meta-GGA made for gaps, starting from the crystal as relaxed in r²SCAN", "program": "VASP 6.6.1", "settings": {"functional": "mTASK"}, "run_in": "mTASK", "in_general": "Each meta-GGA is self-consistent on the ground state's structure and magnetic order, without spin–orbit coupling. In our tests against measured gaps, mean errors for s–p semiconductors and wide-gap insulators were: TASK +0.1 and −0.5 eV, mTASK +0.4 and +0.5, LAK −0.2 and −2.4, HLE17 −0.3 and −1.7, and r²SCAN −0.6 and −2.5. All were low for oxides with empty d shells, and TASK averaged −0.7 in oxides and fluorides. VASP gives the levels, and our own scripts find the band edges. Any check in GPAW calls Libxc through a wrapper of our own for LAK and HLE17, and makes some of its PAW files afresh.", "caveats": ["With Tl, Pb or Bi, mTASK's gaps lay 1.0 eV over the measured ones on average in our six tests, partly for want of spin–orbit coupling."]}, "notes": ["With Tl, Pb or Bi, mTASK's gaps lay 1.0 eV over the measured ones on average in our six tests, partly for want of spin–orbit coupling."], "values": {"band_gap_in_mTASK_in_eV": 4.43, "excess_of_the_least_direct_gap_over_the_band_gap_in_mTASK_in_eV": 0.13}, "structure": {"origin_choice": 2, "cell": {"a": 5.482, "c": 12.029}, "sites": [["Pb", "4a", 0, 0.25, 0.125], ["W", "4b", 0, 0.25, 0.625], ["O", "16f", 0.1412, 0.0182, 0.7073]], "relaxed_in": "r²SCAN", "starting_structure": "a measured one from the Crystallography Open Database"}, "notes_on_the_results": {"notes": ["Band gap in mTASK, by VASP, on the structure that r²SCAN gave: 4.43 eV, indirect, from a point near k = (0.34, 0.4, 0) to a point near k = (0.48, 0.05, 0.02). The least direct gap is 4.56 eV, at a point near k = (0.47, 0.02, 0). Here k is in the reciprocal axes of the conventional cell.", "Band gap in r²SCAN itself, by our DFT code in the ground state: 3.67 eV, indirect, from a point near k = (0.34, 0.4, 0) to a point near k = (0.48, 0.02, 0)."]}, "run_times": {"this_calculation": ["VASP, mTASK ground state and band-edge search (12 atoms, 75 k-points): 3.7 min on 16 vCPUs (AMD EPYC)."]}}